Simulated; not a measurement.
{"formula": "AgInW2O8", "space_group": "P2/c", "property": "vacancy", "of": {"defect": "Ag vacancy", "charge": 0}, "method": {"name": "r²SCAN supercell, relaxed in a fixed cell", "program": "dft", "known_error": "In 25 pure metals the vacancy's energy was 0.3 eV from the measured one on average and up to 1.1 eV off, and five vacancies other than O's in compounds with a gap were 0.2 to 1.1 eV too low; no alloy or metallic compound was checked, and of magnetic compounds only two oxides, whose O vacancies were 0.3 and 0.9 eV too high."}, "notes": ["It is in a supercell of 96 atoms that repeats every 11.6 Å.", "In the compound the chemical potential of Ag is at most its element's, and wherever it is lower, the vacancy costs less by as much.", "Only the neutral defect was calculated, though in a crystal with a gap a charged one may cost less.", "The values leave out spin–orbit coupling.", "The remaining notes are on the crystal's structure and ground state.", "r²SCAN puts Cu's and Ag's filled d levels too high, so such a compound's gap is typically 0.8 to 1.5 eV too narrow, and can close."], "caution": "Some of these results are doubtful; see the notes after them.", "values": {"formation_energy_with_its_atom_put_in_its_element_eV": 1.33, "the_same_with_no_atom_moved_eV": 1.49, "element_as": "fcc Ag (space group Fm-3m)", "change_of_net_moment_muB": null}, "structure": {"cell": {"a": 10.271, "b": 5.84, "c": 5.039, "beta": 90.84}, "sites": [["Ag", "2e", 0, 0.186, 0.25], ["In", "2f", 0.5, 0.1858, 0.25], ["W", "4g", 0.2597, 0.3223, 0.7549], ["O", "4g", 0.1476, 0.1319, 0.6197], ["O", "4g", 0.1714, 0.4051, 0.0622], ["O", "4g", 0.369, 0.3961, 0.4514], ["O", "4g", 0.3847, 0.1234, 0.8963]], "relaxed_in": "r²SCAN", "starting_structure": "a calculated one from the Materials Project"}, "ground_state": {"method": "r²SCAN", "program": "dft", "energy_above_hull_meV_per_atom": 0, "magnetic_order": "none"}, "notes_on_the_results": {"notes": ["Relaxing moves the nearest atoms: 6 O by 0.03 Å outwards on average.", "It has no moment in this cell, where both spins share an odd number of electrons equally, though a lone vacancy would have at least one unpaired. A state with 1.0 μB lies 0.04 eV lower in this cell. It was set aside, since it lies higher once each has its estimated correction for band filling. That estimate is rough for such a vacancy, so its moment is unsure. The crystal's gap in r²SCAN is 2.41 eV, and the vacancy leaves 1.0 holes in the valence band or near it. Electrons or holes crowd the band of so small a cell, and an estimate of that, 0.19 eV, has been taken off the energy. Even so, the vacancy's energy can lie 0.5 eV from a lone one's.", "Many real oxides, nitrides and halides trap a hole on one or two anions beside a cation's vacancy, and a functional without exact exchange tends to spread it. So such a vacancy's empty levels may lie much deeper in the gap, and nothing here shows that it is a shallow acceptor.", "A learned potential (PET-OMat) gave DFT its first guess, and found no other low minimum by pushing the atoms around this vacancy."]}, "run_times": {"this_property": ["The learned potential PET-OMat, relaxations of a supercell with a vacancy (95 atoms, 1 defect position): 2.0 min on 16 vCPUs (AMD EPYC).", "r²SCAN relaxation in a fixed cell, 3 runs (4 k-points): from 22 s (95 atoms, 5 steps) to 58 s (95 atoms, spin-polarised, 5 steps) on 16 vCPUs (AMD EPYC), summing to 1.9 min.", "r²SCAN single point, 4 runs (95 atoms): from 16 s (4 k-points) to 54 s (16 k-points) on 16 vCPUs (AMD EPYC), summing to 2.6 min.", "r²SCAN single point, 2 runs (24 atoms): 10 s (16 k-points) and 17 s (64 k-points) on 4 vCPUs (AMD EPYC).", "Together these used 1.8 vCPU-hours.", "Its runs, timed or not, include those on the perfect crystal, but not any shared ones behind its element's energy."]}}